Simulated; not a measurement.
{"formula": "ScP2O7", "space_group": "P2_1", "property": "Bader charges", "method": {"name": "r²SCAN, with Bader's analysis of the density", "program": "our DFT code", "known_error": "In our tests on over 100 crystals, our DFT code's and VASP's mean charges of an element differed by 0.01 e in the median, and by about 0.3 e at most, in perchlorates, where our DFT code's match a calculation with all the electrons."}, "notes": ["Sites are numbered by element in the order of the structure's list, and are given only where an element's atoms differ by 0.05 e or more.", "A Bader charge is not an oxidation state: in a salt it's usually smaller, and in an alloy it also counts how the atoms share the space.", "Our own script averages the atoms' charges, and gives any maximum of the density on a bond between two like atoms of a non-metal or metalloid to those atoms.", "The remaining notes are on the crystal's structure and ground state.", "By the formula's charges, its anions' p bands have holes, which r²SCAN tends to spread too far. A real crystal would probably trap those, on single anions or between two, and so have a wider gap.", "r²SCAN can choose the wrong magnetic order, or give one to a crystal that really has none."], "caution": "The crystal's structure or ground state is in some doubt; see the notes after the results.", "values": {"mean_charges_e": {"Sc": 2.24, "P": 3.9, "O": -1.43}, "charges_of_unlike_sites_e": {"O1": -1.39, "O2": -1.46, "O3": -1.36, "O4": -1.43, "O5": -1.59, "O6": -1.4, "O7": -1.4}, "mean_basin_volumes_Å3": {"Sc": 8.4, "P": 2.8, "O": 17.4}}, "structure": {"cell": {"a": 5.149, "b": 8.455, "c": 7.113, "beta": 105.36}, "sites": [["Sc", "2a", 0.2061, 0, 0.231], ["P", "2a", 0.262, 0.2606, 0.6169], ["P", "2a", 0.3838, 0.6838, 0.0068], ["O", "2a", -0.0317, 0.8274, 0.3111], ["O", "2a", 0.1631, 0.1606, 0.438], ["O", "2a", 0.1534, 0.5658, 0.9671], ["O", "2a", 0.281, 0.8503, 0.0133], ["O", "2a", 0.4294, 0.1419, 0.7808], ["O", "2a", 0.4492, 0.3935, 0.5932], ["O", "2a", 0.4498, 0.1624, 0.1375]], "relaxed_in": "r²SCAN", "starting_structure": "a calculated one from the Materials Project"}, "ground_state": {"method": "r²SCAN", "program": "our DFT code", "energy_above_hull_meV_per_atom": 125, "magnetic_order": "ferromagnetic", "kind_of_order_is_decided_in_this_method": false}, "notes_on_the_results": {"notes": ["The basins leave out 9% of the cell, where the density is under 0.001 electrons per bohr³.", "The remaining notes are on the crystal's structure and ground state.", "The crystal's relaxation moved far from the starting structure.", "The magnetic order is undecided, since the lowest states are too close to rank with confidence."]}, "run_times": {"this_property": ["Our DFT code, r²SCAN single point with Bader charges (20 atoms, 120 k-points, spin-polarised): 48 s on 16 vCPUs (AMD EPYC)."]}}